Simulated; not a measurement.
{"formula": "TiIr3", "space_group": "Pm-3m", "property": "phonon spectrum", "method": {"name": "harmonic phonons by finite displacements in r²SCAN", "program": "The DFT code for the forces and phonopy 4.13 for the interpolation, with our own scripts for the force constants and sums", "known_error": "In our tests on crystals that r²SCAN makes metals without moments, the entropy at 298 K was typically 2% from the measured one and at worst 13% too low (13 crystals), the highest optical frequency at Γ, without any longitudinal shift, typically 4% and at worst 14% (14), and the zone's boundary wasn't tested."}, "notes": ["The force constants are from frozen waves at 5 distinct wavevectors, on a superlattice that is at least 10 Å across.", "The electrons are smeared by 0.15 eV, which weakens any anomaly that comes from the Fermi surface.", "The sums over the modes are given whether or not the crystal survives to each temperature, and leave out anharmonicity, thermal expansion and the electrons' part.", "The k-points can move a metal's low modes far: in our tests a denser mesh raised one by half in one metal, and made a large imaginary one real in another.", "An instability that the Fermi surface causes between the calculated wavevectors could be missed, as could a weak one to a uniform strain.", "The Debye temperature is that of a Debye spectrum with the same mean frequency, and can lie far from the usual one, which rests on the sound waves.", "The dispersion's lines are in the reciprocal axes of the conventional cell, and run from Γ up to the wave that doubles the primitive cell. A point with * is interpolated, which is least sure for the lowest branches, and can make a real mode imaginary.", "The values leave out spin–orbit coupling."], "caution": "The crystal's structure or ground state is in some doubt; see the notes after the results.", "structure": {"cell": {"a": 3.851}, "sites": [["Ti", "1a", 0, 0, 0], ["Ir", "3c", 0, 0.5, 0.5]], "relaxed_in": "r²SCAN", "starting_structure": "a measured one from the Crystallography Open Database"}, "values": {"has_imaginary_modes": false, "highest_frequency_cm-1": 281, "optical_frequencies_at_gamma_cm-1": [129, 129, 129, 168, 168, 168, 209, 209, 209], "frequencies_at_zone_boundary_cm-1": {"X": [102, 102, 129, 129, 148, 155, 164, 164, 183, 226, 226, 281], "R": [104, 104, 104, 116, 116, 136, 136, 136, 214, 214, 214, 228], "M": [107, 136, 136, 141, 141, 142, 164, 167, 196, 247, 247, 259]}, "dispersion_cm-1": {"(ζ, 0, 0)": {"ζ = 0": [0, 0, 0, 129, 129, 129, 168, 168, 168, 209, 209, 209], "ζ = 1/8*": [37, 37, 57, 129, 129, 132, 168, 168, 172, 211, 211, 220], "ζ = 1/4*": [69, 69, 106, 130, 130, 139, 166, 166, 179, 218, 218, 247], "ζ = 3/8*": [93, 93, 130, 130, 141, 145, 165, 165, 183, 223, 223, 271], "ζ = 1/2": [102, 102, 129, 129, 148, 155, 164, 164, 183, 226, 226, 281]}, "(ζ, ζ, 0)": {"ζ = 0": [0, 0, 0, 129, 129, 129, 168, 168, 168, 209, 209, 209], "ζ = 1/8*": [42, 52, 83, 129, 130, 135, 167, 167, 175, 214, 215, 229], "ζ = 1/4*": [80, 96, 129, 130, 133, 150, 160, 167, 186, 229, 231, 256], "ζ = 3/8*": [105, 128, 128, 138, 139, 150, 165, 166, 193, 242, 250, 256], "ζ = 1/2": [107, 136, 136, 141, 141, 142, 164, 167, 196, 247, 247, 259]}, "(ζ, ζ, ζ)": {"ζ = 0": [0, 0, 0, 129, 129, 129, 168, 168, 168, 209, 209, 209], "ζ = 1/8*": [53, 53, 101, 126, 136, 136, 166, 166, 178, 216, 216, 238], "ζ = 1/4": [89, 89, 118, 145, 145, 155, 155, 155, 198, 225, 225, 268], "ζ = 3/8*": [104, 104, 108, 131, 131, 143, 143, 156, 219, 220, 220, 242], "ζ = 1/2": [104, 104, 104, 116, 116, 136, 136, 136, 214, 214, 214, 228]}}, "density_of_states": {"bin_width_cm-1": 20, "percent_of_modes": [0, 0, 1, 2, 5, 12, 17, 19, 12, 5, 4, 12, 7, 4, 0]}, "mean_frequency_cm-1": 164, "mean_frequency_by_element_cm-1": {"Ti": 233, "Ir": 141}, "debye_temperature_of_the_mean_frequency_K": 315, "widest_gap_cm-1": 0, "zero_point_energy_meV_per_atom": 30.6, "vibrational_free_energy_meV_per_atom": {"50 K": 30, "100 K": 27, "200 K": 9, "298 K": -20, "600 K": -152, "1000 K": -386}, "vibrational_entropy_J_per_K_mol_atoms": {"50 K": 2.3, "100 K": 10.1, "200 K": 23.6, "298 K": 32.8, "600 K": 49.7, "1000 K": 62.3}, "isochoric_heat_capacity_J_per_K_mol_atoms": {"50 K": 6.4, "100 K": 16.0, "200 K": 22.1, "298 K": 23.6, "600 K": 24.6, "1000 K": 24.8}, "isochoric_specific_heat_at_298_K_J_per_g_K": 0.151, "mean_on_site_force_constant_N_per_m": {"Ti": 156, "Ir": 239}, "rms_displacement_along_one_axis_at_298_K_Å": {"Ti": 0.059, "Ir": 0.05}, "rms_displacement_along_one_axis_at_0_K_Å": {"Ti": 0.04, "Ir": 0.026}}, "ground_state": {"method": "r²SCAN", "program": "dft", "energy_above_hull_meV_per_atom": 0, "magnetic_order": "none"}, "notes_on_the_results": {"notes": ["The zone's boundary is listed only where a wave doubles the cell. The softest mode there has 100% of its kinetic energy on Ir, and moves the atoms mostly across the wavevector. Ir moves furthest.", "The spectrum has no gap wider than 6 cm⁻¹.", "The remaining notes are on the crystal's structure and ground state.", "Learned potentials relaxed some other structures of this formula and put them higher, and DFT didn't calculate them, so one may still be lower."]}, "run_times": {"this_property": ["r²SCAN single point (4 atoms, 3,456 k-points): 3 s on 4 vCPUs (AMD EPYC).", "r²SCAN single point, 8 runs: from 31 s (4 atoms, 3,456 k-points) to 4.0 min (16 atoms, 864 k-points) on 16 vCPUs (AMD EPYC), summing to 13 min.", "phonopy, phonon spectrum and thermal properties from given force constants (4 atoms): 2 s on 4 vCPUs (AMD EPYC).", "phonopy, phonon density of states from given force constants (4 atoms): 1 s on 4 vCPUs (AMD EPYC).", "phonopy, phonon dispersion from given force constants (4 atoms): 1 s on 4 vCPUs (AMD EPYC).", "Together these used 3.5 vCPU-hours."]}}